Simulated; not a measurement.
{"material": "amorphous Al₈₆La₈Y₆ oxynitride with 30% N", "family": "amorphous high-κ oxides", "design": {"base": "Al", "second": "Y", "second_percent": 6, "third": "La", "third_percent": 8, "fourth": null, "fourth_percent": 0, "nitrogen": 30}, "nominal_atomic_percent": {"Al": 37.32, "La": 3.47, "N": 16.98, "O": 39.62, "Y": 2.6}, "method": "The learned potential PET-MAD-S 1.6 cooled 6 melts of about 99 atoms (starting temperature 3400 to 3700 K) at 74 to 82 K/ps, with its pressure corrected to DFT's, to 45% of their starting temperature, and then to 300 K in a few ps. r²SCAN+rVV10 then relaxed each glass's atoms and volume at 0 K. Springs kept the hot anions from pairing. So fast a quench leaves more disorder than a real glass has, and the composition may really crystallise or unmix. VASP then calculated the cells in r²SCAN+rVV10 at one k-point, without spin. A cell counts as relaxed if no force is over 0.15 eV/Å. A learned potential proposes how the ions follow a strain or a field, and directions in which it slides are pinned. That can leave one cell's modulus a fifth too high. The moduli are Voigt's averages, an upper bound. Neighbours are counted within 1.32 times the cation's usual distance to its three nearest anions, and their means are over the cations. The mean bond length averages each kind of bond's median. The formation energy is from the elements' crystals and molecules, whose runs had their own cutoff and k-meshes, with no correction. ε∞ and the Born charges are plain r²SCAN's. The spectrum is VASP's r²SCAN+U, with a U of 3 eV on La's 4f shell, in Dudarev's form. It is of independent electrons on a 2×2×2 mesh, with the empty bands raised by HSE06's shift from r²SCAN+U's levels. Tauc's line is fitted where α is 30,000 to 200,000 per cm, and no gap is given where it ends well below the cells' lowest transitions. The index is at 633 nm, from ε∞ in a finite field, with that spectrum's dispersion.", "check_against_measurements": {"summary": "Against measurements on dense films and bulk glasses of oxides and oxynitrides, this method's mean error, and its root-mean-square error in a change, were: density 1% low and 5% (45 cases); Young's modulus 18% low and 21% (29 cases); index 1% high and 3% (34 cases); dielectric constant κ 3% low and 37% (76 cases); Tauc gap 13% low and 23% (31 cases, and 1 with no value). Over amorphous materials of all sorts, they were 1% high and 2% for 50 bond lengths, and 1% high and 13% for 53 coordination numbers. No formation energy or thermal conductivity was compared. Those cases had no U on La, so the Tauc gap and the index with it haven't been compared with measurements.", "properties": {"density": {"bar": "met", "least_change_taken_as_resolved": "12%"}, "Young's modulus": {"bar": "missed, with an error in a change of 21% (23% among films), against a bar of 11% and 64% for predicting no change", "least_change_taken_as_resolved": "26%"}, "refractive index": {"bar": "missed, with an error in a change of 4.1% among films, against a bar of 3.5% and 19% for predicting no change", "least_change_taken_as_resolved": "7%"}, "dielectric constant κ": {"bar": "missed, with an error in a change of 37% (45% among films), against a bar of 15% and 90% for predicting no change", "least_change_taken_as_resolved": "57%"}, "Tauc gap": {"bar": "missed, with an error in a change of 23%, against a bar of 9% and 39% for predicting no change", "least_change_taken_as_resolved": "26%"}, "mean bond length": {"bar": "missed, with an error in a change of 2.7% among films, against a bar of 2% and 22% for predicting no change", "least_change_taken_as_resolved": "4%"}, "mean coordination number": {"bar": "missed, with an error in a change of 13% (15% among films), against a bar of 10% and 69% for predicting no change", "least_change_taken_as_resolved": "17%"}}}, "density_g_per_cm3": {"mean": 3.589, "standard_error": 0.029, "cells": 6}, "youngs_modulus_gpa": {"mean": 153.393, "standard_error": 5.906, "cells": 6}, "refractive_index": {"mean": 1.866, "standard_error": 0.008, "cells": 4}, "static_dielectric_constant": {"mean": 10.637, "standard_error": 0.182, "cells": 4}, "tauc_gap_ev": {"mean": 4.541, "standard_error": 0.131, "cells": 4}, "mean_coordination": {"mean": 4.553, "standard_error": 0.039, "cells": 6}, "mean_bond_length_angstrom": {"mean": 1.96, "standard_error": 0.003, "cells": 6}, "formation_energy_ev_per_atom": {"mean": -2.669, "standard_error": 0.009, "cells": 6}, "reuss_lower_bound_on_youngs_modulus_gpa": 147.029, "neighbours": {"Al": {"N": {"number": 1.606, "median_distance_angstrom": 1.871}, "O": {"number": 2.584, "median_distance_angstrom": 1.803}}, "La": {"N": {"number": 1.524, "median_distance_angstrom": 2.683}, "O": {"number": 5.571, "median_distance_angstrom": 2.507}}, "N": {"Al": {"number": 3.515, "median_distance_angstrom": 1.871}, "La": {"number": 0.317, "median_distance_angstrom": 2.683}, "Y": {"number": 0.228, "median_distance_angstrom": 2.427}}, "O": {"Al": {"number": 2.44, "median_distance_angstrom": 1.803}, "La": {"number": 0.5, "median_distance_angstrom": 2.507}, "Y": {"number": 0.308, "median_distance_angstrom": 2.29}}, "Y": {"N": {"number": 1.533, "median_distance_angstrom": 2.427}, "O": {"number": 4.8, "median_distance_angstrom": 2.29}}}, "spectrum": {"note": "Near and below the gap it includes the defect states that so fast a quench leaves.", "photon_energy_ev": [3.5, 4.0, 4.5, 5.0, 5.5, 6.0, 6.5, 7.0, 7.5], "epsilon_2": [0.0, 0.019, 0.059, 0.157, 0.363, 0.724, 1.23, 1.725, 2.204]}, "notes_on_the_results": {"remarks": ["HSE06's highest filled and lowest empty levels at Γ, which may be a defect's, lie 3.95, 4.33, 4.34, 3.63 eV apart in the cells. It puts the six levels on each side of the gap 0.95 eV further apart, on average, than r²SCAN+U does.", "Tauc's line is fitted to the cells' mean r²SCAN+U spectrum of independent electrons, raised by that much, where α is 30,000 to 200,000 cm⁻¹. α first reaches 10,000 cm⁻¹ at 4.70 eV and 100,000 cm⁻¹ at 6.00 eV.", "The cells' own indices are 1.878, 1.882, 1.858, 1.848, and those cells' mean density is 3.602 g/cm³."]}, "run_times": ["melt and quench on the learned potential PET-MAD-S 1.6 (with VASP's single points, to correct its pressure), 6 runs (97 to 99 atoms): 5,073 to 7,346 s each on 4 vCPUs (AMD EPYC).", "r²SCAN+rVV10 relaxation in VASP, 6 runs (97 to 99 atoms): 281 to 926 s each on 16 vCPUs (AMD EPYC, Intel Xeon).", "r²SCAN response to a field in VASP, 4 runs (97 to 99 atoms): 884 to 2,112 s each on 16 vCPUs (AMD EPYC, Intel Xeon).", "r²SCAN+rVV10 force constants in VASP, 4 runs (97 to 99 atoms): 422 to 762 s each on 16 vCPUs (AMD EPYC, Intel Xeon).", "r²SCAN+rVV10 elastic constants in VASP, 6 runs (97 to 99 atoms): 545 to 1,176 s each on 16 vCPUs (AMD EPYC, Intel Xeon).", "HSE06 levels in VASP, 4 runs (97 to 99 atoms): 128 to 179 s each on 16 vCPUs (AMD EPYC, Intel Xeon).", "r²SCAN+U levels in VASP, 4 runs (97 to 99 atoms): 114 to 229 s each on 4 vCPUs (AMD EPYC).", "r²SCAN+U optical spectrum in VASP, 4 runs (97 to 99 atoms): 331 to 794 s each on 16 vCPUs (AMD EPYC, Intel Xeon)."]}